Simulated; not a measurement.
{"formula": "Sc2Pd5Ge", "space_group": "Pbam", "property": "optical response and colour of a metal", "method": {"name": "r²SCAN", "program": "dft", "known_error": "In our tests on 21 metals, its reflectance near 633 nm missed the measured one by 4 percentage points in the median, but by 19 to 28 in copper, TiN and AuAl₂, and in an earlier test by 38 in VN."}, "notes": ["The spectrum is that of independent particles, without local fields or spin–orbit coupling. The free electrons' damping isn't calculated, but taken as 0.1 eV. The transitions between bands are smeared by 0.1 eV, and their lifetimes, which would smooth peaks and dips, are left out.", "A reflectance is a flat surface's at normal incidence, and the colour is that of its mirror reflection in daylight. They and ε are means over polarisations. The film is free-standing and has that mean ε, and the sunlight is AM1.5G. The sphere is far smaller than the wavelength, and a value for a range is a mean over photon energy.", "The lowest plasmon is taken as the first energy at which ε₁ rises through zero with an ε₂ under 2, or under 5 if that zero is sharp. The strongest peak of energy loss can lie far higher. Over 8 eV ε₁ often grazes zero, so the plasmon can be many eV wide, and another zero could have counted. Its energy hasn't been tested against measurement."], "values": {"unscreened_plasma_energy_of_free_electrons_eV": 2.94, "least_unscreened_plasma_energy_over_polarisations_eV": 2.68, "polarisation_of_plasmon_and_onset": "along c", "lowest_plasmon_eV": 10.72, "interband_onset_eV": null, "reflectance_percent": {"450 nm": 53, "550 nm": 53, "633 nm": 52, "650 nm": 52}, "permittivity_at_633_nm": {"ε1": 6.5, "ε2": 21}, "interband_ε2": {"0.5 eV": 64, "0.75 eV": 34, "1 eV": 21, "1.25 eV": 19, "1.5 eV": 22, "2 eV": 21, "3 eV": 15, "5 eV": 8.7}, "colour_CIELAB": {"L*": 77, "a*": -1, "b*": 0, "C*": 1}, "sunlight_absorbed_by_an_opaque_piece_percent": 46, "daylight_through_a_10_nm_film_percent": 20, "width_of_hyperbolic_range_eV": 0.0, "absorption_of_a_small_sphere_in_water_um2_per_um3": {"400 to 700 nm": 12, "700 to 1350 nm": 5.5}, "mean_interband_ε2_from_800_to_2500_nm": 28}, "structure": {"cell": {"a": 5.643, "b": 11.116, "c": 4.049}, "sites": [["Sc", "4g", 0.1903, 0.1391, 0], ["Pd", "2b", 0, 0, 0.5], ["Pd", "4g", 0.1915, 0.3915, 0], ["Pd", "4h", 0.0636, 0.7482, 0.5], ["Ge", "2d", 0, 0.5, 0.5]], "relaxed_in": "r²SCAN", "starting_structure": "a calculated one from the Alexandria database"}, "ground_state": {"method": "r²SCAN", "program": "dft", "energy_above_hull_meV_per_atom": 57, "magnetic_order": "none"}, "notes_on_the_results": {"notes": ["The free electrons' plasma energy is 2.94 eV (2.7 along a, 3.0 along b and 3.1 along c). The plasmon is given for light polarised along c, where the crystal conducts best. That polarisation's ε₁ first rises through zero at 1.38 eV, but with an ε₂ of 20 that is too damped to count as a plasmon. The lowest zero that is sharp, or has little loss, is the plasmon at 10.72 eV.", "For light polarised along c, the ε₂ of the transitions between bands is already over 1 at 0.3 eV, the lowest energy that is looked at, so no onset is given. A clear window, in which it stays under 1 just above the plasmon, is looked for only where the plasmon lies under 5 eV.", "At 633 nm, by axis, ε is 13 + 22i along a, 6.8 + 22i along b and −0.15 + 19i along c. Depending on the polarisation, it reflects 50% along a, 52% along b and 53% along c, a contrast of 3 points.", "The absorption of a small sphere of it in water has no strong, clear peak between 0.5 and 5 eV, but rises to 60 μm² per μm³ by 5 eV. The sphere's plasmon needs ε₁ near −3.5 and a small ε₂.", "From 2.42 eV to 3.41 eV, ε₁ is negative for one polarisation and positive for another, and that is the widest of several such stretches. But to count as hyperbolic it has to be larger in size than ε₂ in both, and no such range is 0.05 eV wide. Within that stretch it comes nearest at 2.96 eV, where ε is −2.7 + 17i along a, 0.19 + 15i along b and 2.1 + 14i along c."]}, "run_times": {"this_property": ["r²SCAN single point with independent-particle optics (16 atoms, 240 k-points, 120-point k-mesh for the optics, 275 bands, k·p interpolation between the k-points): 3.4 min on 4 vCPUs (AMD EPYC)."]}}